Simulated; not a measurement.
{"formula": "Rb3TlBe2F8", "space_group": "P-3m1", "property": "band gap", "method": {"name": "HSE06, without phonons or spin–orbit coupling, but for the values that name the coupling", "program": "dft", "known_error": "In our tests on ten halides of Tl or Pb, HSE06 without spin–orbit coupling missed the measured gap by 0.3 eV on average, either way."}, "notes": ["The change that spin–orbit coupling makes to the gap is from HSE06 made self-consistent with it.", "In our tests on five halides of Tl or Pb, HSE06's gap with the coupling was 0.4 to 1.0 eV narrower than the measured one."], "structure": {"cell": {"a": 5.843, "c": 8.386}, "sites": [["Rb", "1a", 0, 0, 0], ["Rb", "2d", "1/3", "2/3", 0.2845], ["Tl", "1b", 0, 0, 0.5], ["Be", "2d", "1/3", "2/3", 0.7911], ["F", "2d", "1/3", "2/3", 0.9725], ["F", "6i", 0.1887, 0.8113, 0.7254]], "relaxed_in": "r²SCAN", "starting_structure": "a calculated one, made by putting other elements into a structure from the Materials Project or the Crystallography Open Database and relaxing it with the learned potential PET-OMat"}, "values": {"band_gap_eV": 6.28, "gap_type": "indirect", "valence_top_at": "H", "conduction_bottom_at": "M", "least_direct_gap_eV": 6.31, "least_direct_gap_at": "M", "band_gap_with_spin_orbit_eV": 6.01, "gap_type_with_spin_orbit": "indirect, but nearly direct", "least_direct_gap_with_spin_orbit_eV": 6.04}, "ground_state": {"method": "r²SCAN", "program": "dft", "energy_above_hull_meV_per_atom": 45, "band_gap_eV": 5.49, "band_gap_with_spin_orbit_eV": 5.19, "magnetic_order": "none"}, "run_times": {"this_property": ["HSE06 single point with band energies, 2 runs (14 atoms): 9 s (36 k-points, bands at 3 k-points) and 10 s (18 k-points, bands at 1 k-point) on 16 vCPUs.", "HSE06+SOC single point with band energies (14 atoms, 18 k-points, bands at 1 k-point): 67 s on 16 vCPUs (Intel Xeon).", "Together these used 23 vCPU-minutes."]}}